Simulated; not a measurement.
{"formula": "LiGeF5", "space_group": "C2/c", "property": "Bader charges", "method": {"name": "r²SCAN, with Bader's analysis of the density", "program": "our DFT code", "known_error": "In our tests on over 100 crystals, our DFT code's and VASP's mean charges of an element differed by 0.01 e in the median, and by about 0.3 e at most, in perchlorates, where our DFT code's match a calculation with all the electrons."}, "notes": ["A Bader charge is not an oxidation state: in a salt it's usually smaller, and in an alloy it also counts how the atoms share the space.", "Our own script averages the atoms' charges, and gives any maximum of the density on a bond between two like atoms of a non-metal or metalloid to those atoms.", "The remaining notes are on the crystal's structure and ground state.", "The gap of a halide in r²SCAN is typically 25 to 35% too narrow, by our tests."], "structure": {"cell": {"a": 7.8, "b": 6.81, "c": 7.316, "beta": 118.37}, "sites": [["Li", "4e", 0, 0.4245, 0.25], ["Ge", "4a", 0, 0, 0], ["F", "4e", 0, 0.9291, 0.25], ["F", "8f", 0.0358, 0.2499, 0.463], ["F", "8f", 0.2543, 0.0376, 0.1377]], "relaxed_in": "r²SCAN", "starting_structure": "a calculated one from the Alexandria database"}, "values": {"mean_charges_e": {"Li": 0.92, "Ge": 2.83, "F": -0.75}, "mean_basin_volumes_Å3": {"Li": 3.2, "Ge": 5.5, "F": 15.4}}, "ground_state": {"method": "r²SCAN", "program": "our DFT code", "energy_above_hull_meV_per_atom": 0, "magnetic_order": "none"}, "run_times": {"this_property": ["Our DFT code, r²SCAN single point with Bader charges (14 atoms, 243 k-points): 18 s on 4 vCPUs (AMD EPYC)."]}}